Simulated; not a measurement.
{"formula": "GaAl7N8", "space_group": "Cm", "property": "a dopant's or impurity's charge states, levels and formation energy", "of": {"defect": "Zn on Ga's site"}, "series": ["Guests on Ga's site in GaAl7N8 (Cm)", "Zn on Ga's site in different crystals"], "results": {"r²SCAN": {"method": {"name": "r²SCAN supercell at one k-point, searched from several starting structures in PBEsol, corrected for its size, and set against HSE06's band edges, with the energies of the states that are stable or nearly so from a larger supercell of 128 atoms", "program": "VASP 6.6.1 for the supercells and the alignment of the band edges, and our DFT code for the host's permittivities, gap in HSE06 and competing phases, with our own scripts for the search, the relaxations and the size correction", "known_error": "As it's run here, 23 levels of single acceptors were 0.20 eV from measured ones on average, or 48% of their mean depth, and mostly too deep. It gave no value for 1 more, which may be the harder ones. The tests of the method as it's run here weren't blind: the calculation, and our rules for which values count, were refined after results on those cases had been seen, though nothing was fitted to them. With earlier builds and no larger supercell, a blind test missed our pass mark on 15 acceptors, whose depths were 0.20 eV from measured ones on average (75% of the mean depth), and mostly too large. Localised holes have come out as much as 0.8 eV too deep, which for Zn in Ga₂O₃ was 108% of the measured depth. Formation energies were checked only for 8 interstitial 3d metals in Si, and were 0.43 eV (16%) from measured ones on average, and mostly too low.", "formation_energies": "They are VASP's, all shifted by under 0.01 eV, which is our DFT code's difference from it on single points at a charge of −1, each with its own elements. That is because VASP's PAW files here are lighter."}, "values": {"host_band_gap_in_HSE06_eV": 5.23, "stable_charges": [0, -1], "further_charges_may_be_stable": true, "transition_levels": [{"charges": "0/-1", "rests_on": "the carrier's orbital in the distorted cell without it, which avoids self-interaction", "above_valence_band_eV": 1.25, "below_conduction_band_eV": 3.98, "kind": "hole localised at the defect"}], "formation_energy_with_fermi_level_at_valence_band_top_eV": {"0": 2.52, "-1": 3.77}, "formation_energy_with_fermi_level_in_mid_gap_eV": 1.15, "growth_for_these_energies": {"favours_the_defect": "most", "chemical_potentials_from_elements_at_0_K_eV": {"Zn": 0.0, "Ga": -0.27}, "in_equilibrium_with": ["N₂ gas at 1000 K and 1 bar", "elemental Zn", "solid GaN from the Materials Project"]}, "unpaired_electrons": {"0": 1, "-1": 0}, "capture_of_a_carrier": {"charge_before": 0, "captures": "electron", "zero_phonon_line_eV": 3.98, "relaxation_energy_eV": 0.59, "mean_phonon_energy_meV": 76, "huang_rhys_factor": 7.7, "classical_barrier_to_nonradiative_capture_eV": 4.9, "emission_peak_if_radiative_eV": 3.39, "emission_width_at_300_K_eV": 0.53}}, "bader_charges": {"method": "Bader's partition of r²SCAN's density in our DFT code, on VASP's structures and spins, in units of e. They are usually much smaller than formal charges.", "by_the_cell's_charge": {"−1": {"guest": 1.09, "atom_that_it_replaces": 1.65, "nearest_neighbours": [{"element": "N", "count": 4, "mean_charge": -2.34, "in_the_perfect_crystal": -2.29}]}}}, "second_code": {"method": "Our DFT code repeated the stable states in r²SCAN as single points on VASP's structures and spins, with its own PAW files and its own energies of the elements. It then searched each for a lower electronic state, with the spin free and the atoms held. The structures, the band edges, any change in a larger supercell and any hydrogen-like estimate are taken from the first calculation, so those aren't checked. For a localised carrier only the closed shell at its structure was repeated, since its energy is taken from that.", "levels_above_valence_band": {"(0/−1)": {"VASP_eV": 1.25, "dft_eV": 1.24, "difference_as_percent_of_the_gap": -0.2}}, "formation_energy_from_the_elements_in_mid_gap": {"VASP_eV": 1.42, "dft_eV": 1.42, "difference_as_percent": 0.1}, "search_by_charge": {"−1": "It found no state more than 0.05 eV lower."}}}, "HSE06": {"method": {"name": "HSE06 supercell at one k-point, with the atoms relaxed from where r²SCAN left them after a search in PBEsol, and corrected for its size, with r²SCAN's changes of energy in a larger supercell of 128 atoms", "program": "Our DFT code, after the semilocal runs in VASP 6.6.1, with our own scripts for the search, the relaxations and the size correction", "known_error": "As it's run here, 22 levels of single acceptors were 0.12 eV from measured ones on average, or 29% of their mean depth. It gave no value for 2 more, which may be the harder ones. The tests of the method as it's run here weren't blind: the calculation, and our rules for which values count, were refined after results on those cases had been seen, though nothing was fitted to them. It usually binds a localised hole less deeply than the study in r²SCAN does."}, "values": {"host_band_gap_eV": 5.23, "stable_charges": [1, 0, -1], "further_charges_may_be_stable": true, "transition_levels": [{"charges": "+1/0", "above_valence_band_eV": 0.16, "below_conduction_band_eV": 5.07}, {"charges": "0/-1", "above_valence_band_eV": 0.86, "below_conduction_band_eV": 4.37}], "capture_of_a_carrier": {"charge_before": 0, "captures": "electron", "zero_phonon_line_eV": 4.37, "relaxation_energy_eV": 0.62, "mean_phonon_energy_meV": 73, "huang_rhys_factor": 8.5, "classical_barrier_to_nonradiative_capture_eV": 5.67, "emission_peak_if_radiative_eV": 3.75, "emission_width_at_300_K_eV": 0.53}}}, "DD-RSH-CAM": {"method": {"name": "DD-RSH-CAM supercell at one k-point, with the atoms relaxed from where r²SCAN left them after a search in PBEsol, and corrected for its size, with r²SCAN's changes of energy in a larger supercell of 128 atoms", "program": "Our DFT code, after the semilocal runs in VASP 6.6.1, with our own scripts for the search, the relaxations and the size correction", "known_error": "As it's run here, 20 levels of single acceptors were 0.53 eV from measured ones on average, or 122% of their mean depth, and mostly too deep. We count that as a miss. It gave no value for 4 more, which may be the harder ones. The tests of the method as it's run here weren't blind: the calculation, and our rules for which values count, were refined after results on those cases had been seen, though nothing was fitted to them. Localised holes have come out over 1 eV too deep, which for Li in MgO is over 150% of the measured depth."}, "values": {"host_band_gap_eV": 5.99, "stable_charges": [1, 0, -1], "further_charges_may_be_stable": true, "transition_levels": [{"charges": "+1/0", "above_valence_band_eV": 0.62, "below_conduction_band_eV": 5.36}, {"charges": "0/-1", "above_valence_band_eV": 1.45, "below_conduction_band_eV": 4.54}], "capture_of_a_carrier": {"charge_before": 0, "captures": "electron", "zero_phonon_line_eV": 4.54, "relaxation_energy_eV": 0.84, "mean_phonon_energy_meV": 70, "huang_rhys_factor": 12.1, "classical_barrier_to_nonradiative_capture_eV": 4.08, "emission_peak_if_radiative_eV": 3.7, "emission_width_at_300_K_eV": 0.61}}}}, "agreement": "The functionals r²SCAN, HSE06 and DD-RSH-CAM agree that this defect can turn negative (an acceptor level), but not on whether it can also turn positive (a donor level): in r²SCAN it is stable at a charge of 0 and −1; in HSE06 and DD-RSH-CAM at +1, 0 and −1. A level counts here however deep it is, and needn't dope the crystal. Further charges may be stable in each. Of the levels that can be compared, (0/−1) differs most: r²SCAN, HSE06 and DD-RSH-CAM put it 24%, 16% and 24% of the way up their gaps, and differ by 8% of the gap. These results aren't independent: the hybrids start from r²SCAN's structures and spins, or from each other's, and try no other charge, and r²SCAN takes HSE06's band edges.", "formation_energy_from_the_elements_in_mid_gap": {"about": "The guest comes from its element at 0 K, and any atom that it replaces returns to its own, so no compound limits their chemical potentials. The Fermi level is in the middle of HSE06's gap, and each method has its own lowest charge there. The elements have r²SCAN's structures and magnetic orders in each method, but for weak moments and moves worth under 0.05 eV, and any change that r²SCAN found in a larger supercell is added in each. Unless it's noted otherwise, the r²SCAN and rev-vdW-DF2 values are VASP's, shifted by our DFT code's difference from it on single points in r²SCAN. The HSE06 value comes from the same code and supercells as its levels, with no dispersion forces. The rev-vdW-DF2 value comes from single points in VASP on r²SCAN's structures and spins, at each charge within 0.5 eV of the lowest in r²SCAN. HSE06's and rev-vdW-DF2's formation energies haven't been checked against measurements.", "r²SCAN": {"program": "VASP, shifted towards our DFT code", "charge": -1, "energy_eV": 1.42}, "HSE06": {"program": "our DFT code", "charge": -1, "energy_eV": 1.41, "by_charge_with_fermi_level_at_valence_band_top_eV": {"+1": 3.0, "0": 3.16, "−1": 4.02}}, "rev-vdW-DF2": {"program": "VASP, shifted towards our DFT code", "charge": -1, "energy_eV": 1.34}, "agreement": {"on_the_sign": "they agree", "spread_eV": 0.08, "spread_as_percent_of_the_mean_size": 6}}, "explaining_quantities": {"about": "These are for the first supercell, and the charges that came out stable, except those whose energy is only an estimate. Each functional relaxes from the last one's structure, and stops once it's predicted to gain under 8 meV more (16 in r²SCAN, after its first step), so distances may be a few hundredths of an Å off its own minimum, or still the last one's. One k-point can split bonds that should be equal, by as much as 6% for a soft centre in a narrow gap, and so a splitting of that size doesn't show a real distortion. A guest's move off its site may be false too. Orbitals are Kohn–Sham ones at the supercell's one k-point, which misses the band edges, and count from that functional's own valence-band top with no correction for the cell's charge, so they aren't transition levels. The nearest atoms needn't all be bonded.", "host_band_edges_on_r²SCAN's_structure_with_the_mean_potentials_aligned": {"r²SCAN": {"valence_band_top_eV": 0.0, "conduction_band_bottom_eV": 4.48}, "HSE06": {"valence_band_top_eV": -0.63, "conduction_band_bottom_eV": 4.59}}, "host_static_permittivity_in_r²SCAN_principal_values": [8.0, 8.0, 9.3], "r²SCAN": {"moments_and_shares": "within VASP's atomic spheres", "nearest_atoms_of_the_replaced_atom_Å": {"N": [1.94, 1.94, 1.94, 1.95]}, "by_charge": {"0": {"nearest_atoms_Å": {"N": [1.97, 1.97, 1.97, 2.11]}, "guest_off_its_site_Å": 0.09, "largest_move_of_a_host_atom_Å": 0.07, "percent_of_the_trapped_carrier_on_the_guest": 18}, "-1": {"nearest_atoms_Å": {"N": [2.02, 2.02, 2.02, 2.03]}, "guest_off_its_site_Å": 0.02, "largest_move_of_a_host_atom_Å": 0.09, "the_cell's_moment_μB": 0, "highest_filled_orbital": {"eV": 0.34, "percent_on_the_guest": 17}, "lowest_empty_orbital": {"eV": 5.55, "percent_on_the_guest": 2}}}}, "HSE06": {"moments_and_shares": "Hirshfeld's and Voronoi's, in our DFT code", "nearest_atoms_of_the_replaced_atom_Å": {"N": [1.93, 1.93, 1.94, 1.95]}, "by_charge": {"+1": {"nearest_atoms_Å": {"N": [1.91, 2.02, 2.02, 2.1]}, "guest_off_its_site_Å": 0.11, "largest_move_of_a_host_atom_Å": 0.08, "the_cell's_moment_μB": 2, "moment_on_the_guest_μB": 0.15, "highest_filled_orbital": {"eV": -0.24, "percent_on_the_guest": 0}, "lowest_empty_orbital": {"eV": 0.83, "percent_on_the_guest": 9}}, "0": {"nearest_atoms_Å": {"N": [1.97, 1.97, 1.97, 2.18]}, "guest_off_its_site_Å": 0.1, "largest_move_of_a_host_atom_Å": 0.12, "the_cell's_moment_μB": 1, "moment_on_the_guest_μB": 0.07, "highest_filled_orbital": {"eV": 0.03, "percent_on_the_guest": 8}, "lowest_empty_orbital": {"eV": 1.21, "percent_on_the_guest": 9}}, "-1": {"nearest_atoms_Å": {"N": [2.02, 2.02, 2.02, 2.03]}, "guest_off_its_site_Å": 0.01, "largest_move_of_a_host_atom_Å": 0.09, "the_cell's_moment_μB": 0, "highest_filled_orbital": {"eV": 0.25, "percent_on_the_guest": 8}, "lowest_empty_orbital": {"eV": 6.31, "percent_on_the_guest": 2}}}}, "DD-RSH-CAM": {"moments_and_shares": "Hirshfeld's and Voronoi's, in our DFT code", "nearest_atoms_of_the_replaced_atom_Å": {"N": [1.93, 1.93, 1.94, 1.95]}, "by_charge": {"+1": {"nearest_atoms_Å": {"N": [1.91, 2.05, 2.05, 2.14]}, "guest_off_its_site_Å": 0.14, "largest_move_of_a_host_atom_Å": 0.1, "the_cell's_moment_μB": 2, "moment_on_the_guest_μB": 0.11, "highest_filled_orbital": {"eV": -0.21, "percent_on_the_guest": 6}, "lowest_empty_orbital": {"eV": 1.94, "percent_on_the_guest": 9}}, "0": {"nearest_atoms_Å": {"N": [1.96, 1.96, 1.97, 2.29]}, "guest_off_its_site_Å": 0.18, "largest_move_of_a_host_atom_Å": 0.16, "the_cell's_moment_μB": 1, "moment_on_the_guest_μB": 0.05, "highest_filled_orbital": {"eV": -0.01, "percent_on_the_guest": 6}, "lowest_empty_orbital": {"eV": 2.56, "percent_on_the_guest": 8}}, "-1": {"nearest_atoms_Å": {"N": [2.02, 2.02, 2.03, 2.04]}, "guest_off_its_site_Å": 0.01, "largest_move_of_a_host_atom_Å": 0.1, "the_cell's_moment_μB": 0, "highest_filled_orbital": {"eV": 0.22, "percent_on_the_guest": 6}, "lowest_empty_orbital": {"eV": 7.15, "percent_on_the_guest": 2}}}}}, "structure": {"host": {"relaxed_in": "r²SCAN", "relaxed_by": "our DFT code", "cell": {"a": 10.019, "b": 6.231, "c": 7.364, "beta": 132.87}, "sites": [["Ga", "2a", 0, 0, 0], ["Al", "2a", 0.0854, 0, 0.6667], ["Al", "2a", 0.5012, 0, 0.0005], ["Al", "2a", 0.5827, 0, 0.666], ["Al", "4b", 0.2511, 0.2502, 0.5008], ["Al", "4b", 0.3348, 0.2494, 0.1681], ["N", "2a", 0.3109, 0, 0.0007], ["N", "2a", 0.3929, 0, 0.6667], ["N", "2a", 0.8052, 0, 1], ["N", "2a", 0.8928, 0, 0.6602], ["N", "4b", 0.0613, 0.2506, 0.5008], ["N", "4b", 0.1471, 0.2548, 0.1709]], "starting_structure": "an ordered model of a disordered alloy, made by putting other elements into a structure from the Materials Project or the Crystallography Open Database and relaxing it with the learned potential PET-OMat"}, "defect_in_r²SCAN": {"supercell_vectors_Å": [[-5.009, -6.231, -5.396], [5.009, -6.231, 5.396], [-5.01, -6.231, 5.398]], "the_16_nearest_atoms_from_the_guest_by_charge_Å": {"0": [["N", 0.52, 1.64, 0.96], ["N", 0.52, -1.64, 0.96], ["N", 0.54, 0.0, -1.89], ["N", -2.11, 0.0, 0.01], ["Al", 2.41, 1.55, 0.91], ["Al", 2.41, -1.55, 0.91], ["Al", 2.43, 0.0, -1.8], ["N", 3.02, 0.0, 0.0], ["Al", -0.08, -1.56, -2.69], ["Al", -0.08, 1.56, -2.69], ["Al", -0.08, -3.12, 0.01], ["Al", -0.08, 3.12, 0.01], ["Al", -0.07, -1.56, 2.71], ["Al", -0.07, 1.56, 2.71], ["Al", -2.56, -1.6, 0.94], ["Al", -2.56, 1.6, 0.93]], "-1": [["N", 0.66, 1.65, 0.96], ["N", 0.66, -1.65, 0.96], ["N", 0.67, 0.0, -1.9], ["N", -2.03, 0.0, 0.0], ["Al", -2.48, -1.55, 0.91], ["Al", -2.48, 1.55, 0.91], ["Al", -2.49, 0.0, -1.79], ["Al", 2.51, 1.55, 0.91], ["Al", 2.51, -1.55, 0.91], ["Al", 0.03, -1.54, -2.69], ["Al", 0.03, 1.54, -2.69], ["Al", 2.53, 0.0, -1.79], ["Al", 0.03, 3.1, 0.02], ["Al", 0.03, -3.1, 0.02], ["Al", 0.03, 1.56, 2.7], ["Al", 0.03, -1.56, 2.7]]}}}, "notes": {"on all the methods": ["Charges from +1 to −3 were calculated, in a supercell of 64 atoms whose images lie 9.6 Å apart. There, at one mean-value k-point, away from Γ, VASP relaxed 28 defect structures with PBEsol, and then, with r²SCAN, the best at each charge that the defect held. A relaxation stops, often at its first step in the second functional, once it is predicted to gain under 4 meV more in the first or 8 meV in the second (16 after its first step), and that gain is counted. One that runs out of steps may have up to 50 meV left. The size correction (after Kumagai and Oba) uses a static permittivity of 8.0 to 9.3 by axis. Of the structures in PBEsol, 4 began from random distortions, at a charge of −1. Where PBEsol left other forms near the best there, the lowest few were relaxed in r²SCAN too. That stage found no clearly lower state that is counted.", "Only the nearest neighbours are listed, so longer bonds may be left out.", "Every value leaves out spin–orbit coupling, which in r²SCAN hardly changes the host's gap.", "The host was relaxed with its symmetry kept. On a coarser k-mesh that both codes took, VASP's gap with the supercell's PAW files differs from our DFT code's in HSE06 by −0.008 eV (−0.2%), and in DD-RSH-CAM by −0.045 eV (−0.7%). The conduction-band bottom is set by our DFT code's gap, so depths below it from VASP's cells would change by as much against VASP's own.", "DD-RSH-CAM's share of exact exchange comes from the electronic permittivity in r²SCAN, and wasn't made self-consistent. Fitted to the screening in the random-phase approximation on r²SCAN's bands, its inverse range is 1.44 Å⁻¹.", "The search can still miss a lower structure. In 91 settled defects of a random sample, twelve further random starting structures at each charge that they held lowered the least energy at some Fermi level by over 0.1 eV in 11, in r²SCAN's first supercell. The median of those falls was 0.4 eV (17% of the gap), and the largest 1.9 eV. Counting unstable charges too, 27 of 424 states fell by over 0.1 eV. This record's values include no such further random structures.", "To scale any error here, 0.1 eV is 1.9% of this crystal's gap in HSE06. The tests and other runs of ours that the methods' notes cite mostly used earlier builds of the programs."], "on r²SCAN": ["Aligned by the mean electrostatic potential, HSE06's valence-band top lies 0.63 eV below r²SCAN's, and its conduction-band bottom 0.11 eV above r²SCAN's, whose gap is 4.48 eV with the supercell's settings. Unless it is said below, a deep level stays put while those edges move, so its depth changes by that edge's shift.", "With r²SCAN, VASP also relaxed the states that are stable or nearly so in a larger supercell, of 128 atoms whose images lie 11.8 Å apart, and corrected them likewise. That changed their energies by 0.00 eV at 0 with the hole trapped and 0.00 eV at −1. The results include those changes, while the structures are the first cell's. Any other charge takes the change of the nearest one that was repeated without a trapped carrier. Counting from the valence-band top, the first cell alone gave (0/−1) at 1.26 eV.", "At the level (0/−1) the hole is localised on and around one N (one with 3 Al and 1 Zn neighbours). Its energy is taken from the orbital that it empties, in the distorted cell with that orbital filled, since r²SCAN would spread it out, and moves with the valence-band top from r²SCAN to HSE06. It isn't known whether the defect can turn positive, since no starting structure put a second hole into the first one's distortion.", "At a charge of −1, it has 4 N at 2.02 Å, where Ga had 4 N at 1.94 Å. At a charge of 0 the defect has the localised hole. 42% of its orbital is on one N, with 18% on one Zn and 13% in all on two more N nearby. The first N's 3 bonds to Al, of 1.85 Å, lengthen by 0.05 Å, and its bond to Zn, of 2.03 Å, lengthens by 0.09 Å.", "These energies put the crystal 2 meV per atom above its competing phases of other formulas, which is within the functional's error, so it is taken as level with them, which narrows the chemical potentials' range or fixes them.", "At a charge of 0 the defect can capture an electron from the conduction-band bottom, which frees 3.98 eV. The atoms then move, by 1.0 amu^½ Å in mass-weighted distance, and give 0.59 eV to phonons, so the emission peaks at 3.39 eV. That relaxation includes its change of +0.06 eV from the first supercell to the larger one in r²SCAN. Of the first supercell's 0.53 eV, 0.22 eV is the correction for the cell's size, mostly for the ions' polarisation beyond it. The motion and its forces are only those within the cell. By the forces that set off that motion, the phonons' mean energy is 76 meV, and so the Huang–Rhys factor is 7.7. That makes the band 0.50 eV wide at half its height in the cold, and 0.53 eV at 300 K. The two states' parabolas cross 4.9 eV up, which is the classical barrier to capture without light. Any error in HSE06's gap passes into these energies. Stiff modes rule the phonons' mean energy, so the Huang–Rhys factor is a lower bound. In our tests of an earlier version of this method in GaN, emission peaks were 0.15 to 0.9 eV too low, or 4 to 26% of its gap.", "N₂ is taken as no richer than at 1000 K and 1 bar, and all else is at 0 K. With the Fermi level less than 1.46 eV below the conduction-band bottom its energy is below zero, so it would form until it had pushed the Fermi level back.", "HSE06 often makes so wide a gap too narrow, by a few tenths of an eV or, in the widest, by over 2 eV, so levels may lie further from one edge or both than is given, and one just inside the true gap may be missed. The edges' error also passes into the formation energies of charged states, and of those with a shallow or localised carrier.", "The chemical potentials rest on energies at 0 K in r²SCAN, by our DFT code, of the elements, the host and any competing phases, each relaxed within its symmetry and searched for lower magnetic states in small cells. Those phases were picked from lists of known and predicted crystals by earlier calculations and learned potentials' estimates, so one may have been missed. Unmeasured cells that seem to be only the host with a little of the guest weren't counted."], "on HSE06": ["Our DFT code then relaxed the perfect cell and four of the defect's structures in HSE06, on the same lattice. The perfect cell's atoms moved by up to 0.01 Å, which gained 0.01 eV, and the defect's structures were given the same moves beforehand. The valence-band top and the gap of 5.23 eV are HSE06's by our DFT code for the crystal's own cell, whose atoms were relaxed likewise, but on a k-mesh and with its symmetry kept. That hardly changed the gap.", "At each structure's end our DFT code searched for a lower electronic state, with the net spin free. The atoms were held in that search, so it can miss a state that is lower only once they have moved. For the states that count it found none more than 0.03 eV lower.", "With r²SCAN, VASP also relaxed the states that are stable or nearly so in a larger supercell, of 128 atoms whose images lie 11.8 Å apart, and corrected them likewise. That changed their energies by 0.00 eV at 0 and 0.00 eV at −1. HSE06 wasn't run in that cell, and its energies at those charges are given the same changes. Any other charge takes the change of the nearest one that was repeated without a trapped carrier. Where its own hole is spread and not trapped, that state takes the change of the one without it.", "As the Fermi level rises through the gap, the defect's charge goes from +1 to 0, then −1. (+1/0) lies 0.16 eV above the valence-band top and 5.07 eV below the conduction-band bottom. (0/−1) lies 0.86 eV above the valence-band top and 4.37 eV below the conduction-band bottom.", "Counting from the valence-band top, the study from r²SCAN's energies, in the same gap, has (0/−1) at 1.25 eV. That study's energy at a charge of 0 isn't plain r²SCAN's, whose self-interaction tends to spread a carrier. The trapped hole's energy is taken from its orbital, as calculated in the same structure without that carrier.", "At a charge of −1, it has 4 N at 2.02 Å, where Ga had 4 N at 1.93 Å. At a charge of 0, with one unpaired electron and 50% of the atoms' spin on one N, it has 4 N at 1.97 to 2.18 Å, where Ga had 4 N at 1.93 Å. At a charge of +1, with two unpaired electrons and 60% of the atoms' spin on three N, it has 4 N at 1.91 to 2.10 Å, where Ga had 4 N at 1.93 Å.", "The defect's own relaxation in HSE06 gained 0.06 eV at +1, 0.03 eV at 0 and 0.01 eV at −1. With self-interaction taken out, the study in r²SCAN traps a hole 1.25 eV from the valence-band top, at a charge of 0. Methods can differ by half an eV or more on such a carrier, even on one structure.", "At a charge of 0 the defect can capture an electron from the conduction-band bottom, which frees 4.37 eV. The atoms then move, by 1.2 amu^½ Å in mass-weighted distance, and give 0.62 eV to phonons, so the emission peaks at 3.75 eV. Of that relaxation, 0.22 eV is the correction for the cell's size, mostly for the ions' polarisation beyond it. The motion and its forces are only those within the cell. By the forces that set off that motion, the phonons' mean energy is 73 meV, and so the Huang–Rhys factor is 8.5. That makes the band 0.50 eV wide at half its height in the cold, and 0.53 eV at 300 K. The two states' parabolas cross 5.7 eV up, which is the classical barrier to capture without light. Any error in HSE06's gap passes into these energies. Stiff modes rule the phonons' mean energy, so the Huang–Rhys factor is a lower bound. This hybrid's light, as it's calculated here, wasn't checked against measurement.", "No starting structure put a second hole into the first one's distortion, so a state with two may lie lower than any here, which would deepen its level or add one.", "HSE06 often makes so wide a gap too narrow, by a few tenths of an eV or, in the widest, by over 2 eV, so levels may lie further from one edge or both than is given, and one just inside the true gap may be missed.", "The search can miss holes that are trapped on separate anions, and the hybrid was given a further start for them only where its notes say so, on one choice of atoms. So a state with several holes may lie lower than any here, by some tenths of an eV or more, which would move or add levels on the valence band's side."], "on DD-RSH-CAM": ["Our DFT code then relaxed the perfect cell and four of the defect's structures in DD-RSH-CAM, on the same lattice. The perfect cell's atoms moved by up to 0.01 Å, which gained 0.00 eV, and the defect's structures were given the same moves beforehand. The valence-band top and the gap of 5.99 eV are DD-RSH-CAM's by our DFT code for the crystal's own cell, whose atoms were relaxed likewise, but on a k-mesh and with its symmetry kept. That hardly changed the gap. DD-RSH-CAM's share of exact exchange falls from 100% at short range to 23% at long range, which is the inverse of the crystal's electronic permittivity, and is half way between at 0.3 Å.", "At each structure's end our DFT code searched for a lower electronic state, with the net spin free. The atoms were held in that search, so it can miss a state that is lower only once they have moved. For the states that count it found none more than 0.03 eV lower.", "With r²SCAN, VASP also relaxed the states that are stable or nearly so in a larger supercell, of 128 atoms whose images lie 11.8 Å apart, and corrected them likewise. That changed their energies by 0.00 eV at 0 and 0.00 eV at −1. DD-RSH-CAM wasn't run in that cell, and its energies at those charges are given the same changes. Any other charge takes the change of the nearest one that was repeated without a trapped carrier. Where its own hole is spread and not trapped, that state takes the change of the one without it.", "As the Fermi level rises through the gap, the defect's charge goes from +1 to 0, then −1. (+1/0) lies 0.62 eV above the valence-band top and 5.36 eV below the conduction-band bottom. (0/−1) lies 1.45 eV above the valence-band top and 4.54 eV below the conduction-band bottom.", "Counting from the valence-band top, the study from r²SCAN's energies, in HSE06's gap of 5.2 eV, has (0/−1) at 1.25 eV. That puts (0/−1) 3.98 eV below HSE06's conduction-band bottom. That study's energy at a charge of 0 isn't plain r²SCAN's, whose self-interaction tends to spread a carrier. The trapped hole's energy is taken from its orbital, as calculated in the same structure without that carrier.", "At a charge of −1, it has 4 N at 2.03 Å, where Ga had 4 N at 1.94 Å. At a charge of 0, with one unpaired electron and 61% of the atoms' spin on one N, it has 4 N at 1.96 to 2.29 Å, where Ga had 4 N at 1.94 Å. At a charge of +1, with two unpaired electrons and 69% of the atoms' spin on three N, it has 4 N at 1.91 to 2.14 Å, where Ga had 4 N at 1.94 Å.", "The defect's own relaxation in DD-RSH-CAM gained 0.15 eV at +1, 0.16 eV at 0 and 0.01 eV at −1. With self-interaction taken out, the study in r²SCAN traps a hole 1.25 eV from the valence-band top, at a charge of 0. Methods can differ by half an eV or more on such a carrier, even on one structure.", "At a charge of 0 the defect can capture an electron from the conduction-band bottom, which frees 4.54 eV. The atoms then move, by 1.7 amu^½ Å in mass-weighted distance, and give 0.84 eV to phonons, so the emission peaks at 3.70 eV. Of that relaxation, 0.22 eV is the correction for the cell's size, mostly for the ions' polarisation beyond it. The motion and its forces are only those within the cell. By the forces that set off that motion, the phonons' mean energy is 70 meV, and so the Huang–Rhys factor is 12. That makes the band 0.57 eV wide at half its height in the cold, and 0.61 eV at 300 K. The two states' parabolas cross 4.1 eV up, which is the classical barrier to capture without light. Any error in DD-RSH-CAM's gap passes into these energies. Stiff modes rule the phonons' mean energy, so the Huang–Rhys factor is a lower bound. This hybrid's light, as it's calculated here, wasn't checked against measurement.", "No starting structure put a second hole into the first one's distortion, so a state with two may lie lower than any here, which would deepen its level or add one.", "The search can miss holes that are trapped on separate anions, and the hybrid was given a further start for them only where its notes say so, on one choice of atoms. So a state with several holes may lie lower than any here, by some tenths of an eV or more, which would move or add levels on the valence band's side."]}, "run_times": ["HSE06 single point, with a search for lower states, in our DFT code, 2 runs (64 atoms): 99 to 149 s each on 8 vCPUs (AMD EPYC, Intel Xeon).", "HSE06 relaxation, with a search for lower states, in our DFT code, 5 runs (64 atoms): 53 to 588 s each on 8 vCPUs (AMD EPYC, Intel Xeon).", "HSE06 band edges of the host in our DFT code (16 atoms): 16 s on 16 vCPUs (AMD EPYC).", "HSE06 relaxation of the host's own cell in our DFT code (16 atoms): 155 s on 8 vCPUs (Intel Xeon).", "HSE06 band edges of the host in our DFT code (16 atoms): 84 s on 8 vCPUs (Intel Xeon).", "DD-RSH-CAM single point, with a search for lower states, in our DFT code, 2 runs (64 atoms): 85 to 124 s each on 8 vCPUs (AMD EPYC, Intel Xeon).", "DD-RSH-CAM relaxation, with a search for lower states, in our DFT code, 5 runs (64 atoms): 70 to 642 s each on 8 vCPUs (AMD EPYC, Intel Xeon).", "DD-RSH-CAM band edges of the host in our DFT code (16 atoms): 28 s on 16 vCPUs (AMD EPYC).", "DD-RSH-CAM relaxation of the host's own cell in our DFT code (16 atoms): 94 s on 8 vCPUs (AMD EPYC).", "DD-RSH-CAM band edges of the host in our DFT code (16 atoms): 79 s on 8 vCPUs (AMD EPYC).", "HSE06 single point of a reference in our DFT code, 2 runs (2 to 4 atoms): 38 to 49 s each on 8 vCPUs (AMD EPYC).", "r²SCAN single point, with a search for lower states, in our DFT code, 3 runs (64 atoms): 20 to 59 s each on 8 vCPUs (AMD EPYC, Intel Xeon).", "r²SCAN single point of a reference in our DFT code, 2 runs (2 to 4 atoms): 4 to 8 s each on 8 vCPUs (AMD EPYC)."]}